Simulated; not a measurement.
{"formula": "SrFeF5", "space_group": "C2/c", "property": "magnetic ordering temperature, exchange couplings and magnons", "method": {"name": "r²SCAN+U (U = 2.5 eV on Fe) fit to collinear orders' energies, with a classical Monte Carlo", "program": "The DFT code and UppASD 6.0.2", "known_error": "On oxides and fluorides with a U it was mostly too low, and came within a quarter of the measured ordering temperature for 7 of 9 in our first test but only 1 of 11 in a second, where it gave 0.1 to 2 times the measured one, and it was far too high for a ferromagnetic iodide."}, "notes": ["These values belong to the calculated collinear order, which may well not be the real one, and another order would have others.", "The couplings are from the energies of collinear orders, with the relaxed crystal held. 16 runs were made, in cells of up to 28 atoms. The k-meshes have 24 to 48 points.", "The Curie–Weiss temperature is much rougher than an ordering temperature, and can have the wrong sign where couplings compete.", "A coupling's neighbours are the number of such pairs that an atom of its first site has, on average.", "With the same couplings, quantum spins S would have mean-field and Curie–Weiss temperatures (S + 1)/S times as large as these classical ones.", "With a U the couplings and magnons may still be too strong. Classical spins order too low, which can hide that in the temperature.", "The remaining notes are on the crystal's structure and ground state.", "In our tests on five chlorides and bromides, the gap in r²SCAN with a U was up to 1.5 eV too narrow. We have tested no fluoride, whose gap may be several eV too narrow.", "r²SCAN+U can choose the wrong magnetic order, or give one to a crystal that really has none."], "caution": "Some of these results are doubtful; see the notes after them.", "values": {"neel_temperature_K": null, "mean_field_temperature_K": 146, "curie_weiss_temperature_K": -151, "model_keeps_the_order": true, "magnon_bandwidth_meV": 15, "fastest_magnon_speed_km_per_s": 9.0, "mean_spins_with_what_they_induce_μB": {"Fe": 5.0}, "chief_couplings": [{"pair": "Fe–Fe", "distance_Å": 3.93, "neighbours": 2, "spins": "opposed", "J_meV": -19.1}, {"pair": "Fe–Fe", "distance_Å": 5.76, "neighbours": 2, "spins": "parallel", "J_meV": -0.01}, {"pair": "Fe–Fe", "distance_Å": 5.76, "neighbours": 4, "spins": "opposed", "J_meV": 0.0}, {"pair": "Fe–Fe", "distance_Å": 6.73, "neighbours": 2, "spins": "parallel", "J_meV": -0.16}, {"pair": "Fe–Fe", "distance_Å": 7.79, "neighbours": 4, "spins": "opposed", "J_meV": -0.08}, {"pair": "Fe–Fe", "distance_Å": 7.87, "neighbours": 2, "spins": "parallel", "J_meV": -0.16}]}, "structure": {"cell": {"a": 9.372, "b": 6.726, "c": 7.866, "beta": 114.91}, "sites": [["Sr", "4e", 0, 0.4533, 0.25], ["Fe", "4a", 0, 0, 0], ["F", "4e", 0, 0.064, 0.25], ["F", "8f", 0.0113, 0.2866, 0.9729], ["F", "8f", 0.2209, 0.0184, 0.613]], "relaxed_in": "r²SCAN+U (U = 2.5 eV on Fe)", "starting_structure": "a calculated one from the Alexandria database"}, "ground_state": {"method": "r²SCAN+U", "program": "dft", "energy_above_hull_meV_per_atom": 32, "magnetic_order": "antiferromagnetic"}, "notes_on_the_results": {"notes": ["They are fitted to E = −Σ J e·e over pairs of unit vectors, so a positive J favours parallel spins. There are 7 couplings, out to 7.9 Å, which take in those of longer bonds. Of the couplings, 1 is too small to tell from none, and taken as none. The fit misses the energies by 0.00 meV per spin, where those energies span 38 meV per spin.", "All of one atom's couplings add up to: Fe +37.8 meV. In such a sum each counts as positive where it favours this order. In the model, parallel spins lie 38 meV per spin above this order, with the structure held.", "This order isn't quite stable in the model, but cooling it in UppASD finds nothing that is lower by a thousandth of its energy.", "In a classical Monte Carlo (UppASD) it orders at 5.5 K, against 146 K in mean field. Its couplings of over a twentieth of the strongest join the spins only into chains. The Monte Carlo's figure then rests on what little holds the order together, and on the shape of the sample that was simulated, so it isn't given as a value. Whether and where the real crystal orders would also depend on quantum fluctuations and on the anisotropy, which is left out.", "The magnons are from linear spin-wave theory without anisotropy. The long waves' speed in the slowest direction couldn't be settled.", "The remaining notes are on the crystal's structure and ground state.", "The crystal lies 32 meV per atom above another structure of this formula, a measured one (COD 1525539) in space group P2_1/c."]}, "run_times": {"this_property": ["r²SCAN+U single point, 2 runs (14 atoms, 48 k-points, spin-polarised): 13 to 17 s each on 4 vCPUs (AMD EPYC).", "r²SCAN+U single point, 14 runs (28 atoms, spin-polarised): from 8 s to 20 s (both of those: 24 k-points) on 16 vCPUs, summing to 3.0 min.", "UppASD, classical Heisenberg Monte Carlo temperature scan with the model's ground state and spin waves (2 spins and 16 couplings per cell, supercells of some thousands of spins): 26 s on 16 vCPUs (AMD EPYC).", "Together these used 57 vCPU-minutes."]}}